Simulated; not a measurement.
{"formula": "GdFe2B2", "space_group": "I4/mmm", "property": "optical response and colour of a metal", "method": {"name": "r²SCAN", "program": "dft", "known_error": "In our tests on 21 metals, its reflectance near 633 nm missed the measured one by 4 percentage points in the median, but by 19 to 28 in copper, TiN and AuAl₂, and in an earlier test by 38 in VN."}, "notes": ["The spectrum is that of independent particles, without local fields or spin–orbit coupling. The free electrons' damping isn't calculated, but taken as 0.1 eV. The transitions between bands are smeared by 0.1 eV, and their lifetimes, which would smooth peaks and dips, are left out.", "A reflectance is a flat surface's at normal incidence, and the colour is that of its mirror reflection in daylight. They and ε are means over polarisations. The film is free-standing and has that mean ε, and the sunlight is AM1.5G. The sphere is far smaller than the wavelength, and a value for a range is a mean over photon energy. The dip is the lowest clear local minimum from 390 to 750 nm, and its place is only rough.", "These are the figures of the magnetic order that is given, and can change much with that order. The plasma energy and colour can be far off if the moments are false. r²SCAN misplaces the f levels of Gd, so the transitions from or to them are unreliable.", "The lowest plasmon is taken as the first energy at which ε₁ rises through zero with an ε₂ under 2, or under 5 if that zero is sharp. The strongest peak of energy loss can lie far higher. Over 8 eV ε₁ often grazes zero, so the plasmon can be many eV wide, and another zero could have counted. Its energy hasn't been tested against measurement.", "The remaining notes are on the crystal's structure and ground state.", "r²SCAN puts the magnetic metals Cr, Fe and Co too low in energy beside many of their compounds, so one that has been made can seem unstable, most of all where that element is among its competing phases.", "r²SCAN can give a metal moments that are too large, or that the real one lacks, and can choose the wrong order."], "caution": "The crystal's structure or ground state is in some doubt; see the notes after the results.", "values": {"unscreened_plasma_energy_of_free_electrons_eV": 3.46, "least_unscreened_plasma_energy_over_polarisations_eV": 3.31, "polarisation_of_plasmon_and_onset": "along c", "lowest_plasmon_eV": 14.24, "interband_onset_eV": null, "reflectance_percent": {"450 nm": 46, "550 nm": 44, "633 nm": 52, "650 nm": 53}, "permittivity_at_633_nm": {"ε1": 1.3, "ε2": 16}, "dip_in_reflectance": {"wavelength_nm": 510, "reflectance_percent": 43}, "interband_ε2": {"0.5 eV": 48, "0.75 eV": 31, "1 eV": 26, "1.25 eV": 25, "1.5 eV": 24, "2 eV": 16, "3 eV": 14, "5 eV": 8.8}, "colour_CIELAB": {"L*": 73, "a*": 5, "b*": 1, "C*": 5}, "sunlight_absorbed_by_an_opaque_piece_percent": 47, "daylight_through_a_10_nm_film_percent": 28, "width_of_hyperbolic_range_eV": 0.0, "absorption_of_a_small_sphere_in_water_um2_per_um3": {"400 to 700 nm": 15, "700 to 1350 nm": 5.4}, "mean_interband_ε2_from_800_to_2500_nm": 29}, "structure": {"cell": {"a": 3.467, "c": 10.224}, "sites": [["Gd", "2a", 0, 0, 0], ["Fe", "4d", 0, 0.5, 0.25], ["B", "4e", 0, 0, 0.3593]], "relaxed_in": "r²SCAN", "starting_structure": "a calculated one from the Open Quantum Materials Database"}, "ground_state": {"method": "r²SCAN", "program": "dft", "energy_above_hull_meV_per_atom": 48, "magnetic_order": "ferrimagnetic"}, "notes_on_the_results": {"notes": ["The free electrons' plasma energy is 3.46 eV (3.3 across c and 3.7 along c). The plasmon is given for light polarised along c, where the crystal conducts best. That polarisation's ε₁ first rises through zero at 2.21 eV, but with an ε₂ of 6.6 that is too damped to count as a plasmon. The lowest zero that is sharp, or has little loss, is the plasmon at 14.24 eV.", "For light polarised along c, the ε₂ of the transitions between bands is already over 1 at 0.3 eV, the lowest energy that is looked at, so no onset is given. A clear window, in which it stays under 1 just above the plasmon, is looked for only where the plasmon lies under 5 eV.", "At 633 nm, by axis, ε is 4.6 + 20i across c and −5.2 + 9.3i along c. Depending on the polarisation, it reflects 50% across c and 56% along c, a contrast of 6 points.", "Between 0.5 and 5 eV, a small sphere of it in water absorbs with its most prominent peak at 2.12 eV, where its cross-section for each volume is 17 μm² per μm³ and ε is −1.6 + 7.0i for the polarisation that absorbs most. By 5 eV that cross-section has risen further, to 58. The sphere's plasmon needs ε₁ near −3.5 and a small ε₂.", "From 3.13 eV to 5.15 eV, ε₁ is negative for one polarisation and positive for another, and that is the widest of several such stretches. But to count as hyperbolic it has to be larger in size than ε₂ in both, and no such range is 0.05 eV wide. Within that stretch it comes nearest at 3.72 eV, where ε is −4.0 + 11i across c and 6.4 + 8.7i along c.", "The remaining notes are on the crystal's structure and ground state.", "One compound that might be among its lowest competing phases, Gd₂Fe₇B₇ (from the Materials Project, space group Pccn, with 128 atoms in its primitive cell), went uncalculated, so the energy above the hull may be too low.", "Learned potentials relaxed some other structures of this formula and put them higher, and DFT didn't calculate them, so one may still be lower."]}, "run_times": {"this_property": ["r²SCAN single point with independent-particle optics (5 atoms, 1,600 k-points, 43 empty bands, spin-polarised): 12 min on 4 vCPUs (AMD EPYC)."]}}